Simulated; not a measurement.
{"formula": "Rb2Cd3Br8", "space_group": "C2/m", "property": "orbital make-up of the electronic states", "method": {"name": "r²SCAN+rVV10, with Löwdin's projections of the states", "program": "our DFT code", "known_error": "In our tests on 61 crystals, our DFT code and VASP agreed within 0.05 eV on a centre and 1 point on a share nine times in ten, but another choice of orbitals often changes a share by 10 to 60% of itself, and typically moves a centre by 0.1 eV, or by 0.3 for an early metal's d and 0.7 for a metal's p."}, "notes": ["Our DFT code projects the states on free atoms' orbitals, made orthogonal by Löwdin's method, and our own script averages over energy, so counts and shares are approximate.", "A shell's centre is the mean energy of the middle 80% of its filled states, over all its element's atoms, and its marks are the means around their 10% and 90% points. Its count includes its share of the bonds, so a formally empty shell has one too.", "In our tests against measurement (in arXiv:1505.05245 and arXiv:2007.11150), r²SCAN put the d states of Zn and Cd 1.6 to 3.2 eV too high.", "Energies are from the valence-band top, and states are counted down to −17 eV. A shell may have gaps between its marks, so its centre is a mean and needn't be a level. Weight in a distant band can pull a mark far out, and the centre too.", "The shares of the highest filled and the lowest empty state are means over any states that are degenerate with them. Those within 0.3 eV can differ, since a flatter band nearby can outweigh that state.", "These states are calculated without spin–orbit coupling, which would split Br 4p and Rb 4p.", "The remaining notes are on the crystal's structure and ground state.", "The gap of a halide in r²SCAN+rVV10 is typically 25 to 35% too narrow, by our tests."], "caution": "Some of these results are doubtful; see the notes after them.", "values": {"filled_shells": {"Rb 4p": {"electrons_per_atom": 6.0, "centre_eV": -9.12, "lower_mark_eV": -9.2, "upper_mark_eV": -9.1}, "Cd 4d": {"electrons_per_atom": 10.0, "centre_eV": -6.9, "lower_mark_eV": -7.1, "upper_mark_eV": -6.8}, "Br 4p": {"electrons_per_atom": 5.7, "centre_eV": -1.15, "lower_mark_eV": -2.9, "upper_mark_eV": -0.2}}, "shares_within_0.3_eV_of_the_valence_band_top_percent": {"Br 4p": 97, "Cd 4d": 2, "the rest": 1}, "shares_within_0.3_eV_of_the_conduction_band_bottom_percent": {"Br 4p": 15, "the rest": 85}, "shares_of_the_highest_filled_state_percent": {"Br 4p": 97, "Cd 4d": 2, "the rest": 1}, "shares_of_the_lowest_empty_state_percent": {"Br 4p": 11, "the rest": 89}}, "structure": {"cell": {"a": 16.32, "b": 8.133, "c": 7.115, "beta": 107.29}, "sites": [["Rb", "4i", 0.2604, 0, 0.8304], ["Cd", "2a", 0, 0, 0], ["Cd", "4h", 0, 0.2592, 0.5], ["Br", "4i", 0.0997, 0, 0.4004], ["Br", "4i", 0.3903, 0, 0.5471], ["Br", "8j", 0.0963, 0.2378, 0.8916]], "relaxed_in": "r²SCAN+rVV10", "starting_structure": "a calculated one from the Alexandria database"}, "ground_state": {"method": "r²SCAN+rVV10", "program": "our DFT code", "energy_above_hull_meV_per_atom": 44, "magnetic_order": "none"}, "notes_on_the_results": {"notes": ["The highest energy at which Rb 4p holds most of the states is −8.98 eV, and the next band begins 1.85 eV above that.", "The rest of the states lies in shells that aren't named, such as most elements' outer s, or in no orbital, as between the atoms. At the conduction-band bottom it is so large that the named shells are a poor description. Most metals' empty p shells aren't projected on, so their neighbours' counts and shares take in part of that weight."]}, "run_times": {"this_property": ["Our DFT code, r²SCAN+rVV10 single point with density of states (13 atoms, 4×4×4 k-mesh, 8×8×8 k-mesh for the density of states): 24 s on 16 vCPUs (AMD EPYC)."]}}